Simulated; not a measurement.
{"formula": "La3CuZn3", "space_group": "Imm2", "property": "plasma frequency and Fermi velocity", "method": {"name": "r²SCAN", "program": "The DFT code and BoltzTraP2 26.3.1", "known_error": "In our tests on 28 metals, its plasma frequencies missed the measured ones by 13% in the median and were mostly too high, most of all in the magnets Fe and FeSn, at 1.7 and 2.6 times the measured."}, "notes": ["BoltzTraP2 interpolated the bands from 554 irreducible k-points. The sums over the Fermi surface are at 300 K, without spin–orbit coupling. The plasma frequency is Drude's, unscreened. All electrons are taken to have one mean free path λ, which isn't calculated. Correlations that make electrons heavier are left out."], "values": {"plasma_frequency_eV": 2.97, "rms_fermi_velocity_1e5_m_per_s": 2.98, "resistivity_times_mean_free_path_1e-16_ohm_m2": 18.6, "lowest_plasma_frequency_eV": 2.55, "highest_plasma_frequency_eV": 3.29, "resistivity_times_mean_free_path_along_best_axis_1e-16_ohm_m2": 16.1, "resistivity_times_mean_free_path_along_worst_axis_1e-16_ohm_m2": 24.8}, "structure": {"cell": {"a": 3.766, "b": 4.57, "c": 19.956}, "sites": [["La", "2a", 0, 0, 0], ["La", "2a", 0, 0, 0.3745], ["La", "2b", 0, 0.5, 0.1817], ["Cu", "2b", 0, 0.5, 0.62], ["Zn", "2a", 0, 0, 0.5515], ["Zn", "2a", 0, 0, 0.819], ["Zn", "2b", 0, 0.5, 0.7479]], "relaxed_in": "r²SCAN", "starting_structure": "a calculated one from the Alexandria database"}, "ground_state": {"method": "r²SCAN", "program": "dft", "energy_above_hull_meV_per_atom": 31, "magnetic_order": "none"}, "notes_on_the_results": {"notes": ["The plasma frequency is 3.29 eV along a, 3.03 along b and 2.55 along c, with a root mean square of 2.97. On their own k-mesh, these sums have 0.93 states per eV and atom at the Fermi level.", "The resistivity times λ is 16.1 × 10⁻¹⁶ Ω m² along a, 17.1 along b and 24.8 along c, with a harmonic mean of 18.6."]}, "run_times": {"this_property": ["r²SCAN single point with band energies (7 atoms, 336 k-points, bands at 82 k-points): 34 s on 4 vCPUs (AMD EPYC).", "r²SCAN single point with band energies, 4 runs (7 atoms, 336 k-points): from 19 s (bands at 214 k-points) to 26 s (bands at 320 k-points) on 16 vCPUs (AMD EPYC), summing to 90 s.", "BoltzTraP2, band interpolation and Boltzmann transport, 3 runs (7 atoms): from 2 s (7 bands, 82 irreducible k-points) to 4 s (7 bands, 554 irreducible k-points) on 4 vCPUs (AMD EPYC), summing to 9 s.", "Together these used 27 vCPU-minutes."]}}